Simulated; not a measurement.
{"formula": "Rb2Cu3PaCl12", "space_group": "C2/m", "property": "orbital make-up of the electronic states", "method": {"name": "r²SCAN+U+rVV10 (U = 3 eV on Cu), with Löwdin's projections of the states", "program": "our DFT code", "known_error": "In our tests on eleven compounds of Cr to Ni, VASP's U, which acts on other orbitals than our DFT code's, gave the d states 1 to 9 points more of the valence edge, in one made the lowest empty state another band's, and moved the d states' centre up by up to 0.4 eV and the anion's p down by up to 0.6 in the five where those were compared, while another choice of orbitals often changes a share by 10 to 60% of itself."}, "notes": ["Our DFT code projects the states on free atoms' orbitals, made orthogonal by Löwdin's method, and our own script averages over energy, so counts and shares are approximate.", "A shell's centre is the mean energy of the middle 80% of its filled states, over all its element's atoms, and its marks are the means around their 10% and 90% points. Its count includes its share of the bonds, so a formally empty shell has one too.", "Energies are from the Fermi level, and states are counted down to −12 eV, or −17 for Rb 4p, Pa 6d and Cl 3p. A shell may have gaps between its marks, so its centre is a mean and needn't be a level. Weight in a distant band can pull a mark far out, and the centre too.", "The U lowers the filled states of the shell that it acts on and raises the empty ones, so these figures depend on its size.", "In reality the 5f states of Pa are much changed by spin–orbit coupling and by correlation, which are left out, so their figures are only a rough guide.", "Densities of states are of both spins, and are converged to about 5%, except beside narrow peaks and in dips. Those at the Fermi level are averaged over about 0.1 eV, so beside a steep edge they take in its tail.", "The empty d shell of Rb isn't projected on, though those of Ca, Sr and Ba are. So the other atoms' figures take in part of that weight, and can read up to about a fifth higher than they would beside one of those three.", "The rest of the states lies in shells that aren't named, such as most elements' outer s, or in no orbital, as between the atoms. Most metals' empty p shells aren't projected on, so their neighbours' counts and shares take in part of that weight.", "The d shell of Pa is wide enough to take in part of the neighbours' states, so its weight in the filled states and at the Fermi level can be too high.", "These states are calculated without spin–orbit coupling, which would split Rb 4p.", "The remaining notes are on the crystal's structure and ground state.", "Few compounds of Pa have been made, so a missing competing phase is likelier than usual.", "r²SCAN+U+rVV10 can choose the wrong magnetic order, or give one to a crystal that really has none."], "caution": "The crystal's structure or ground state is in some doubt; see the notes after the results.", "values": {"filled_shells": {"Rb 4p": {"electrons_per_atom": 6.0, "centre_eV": -10.61, "lower_mark_eV": -10.6, "upper_mark_eV": -10.6}, "Cu 3d": {"electrons_per_atom": 9.5, "centre_eV": -3.58, "lower_mark_eV": -5.4, "upper_mark_eV": -1.9}, "Pa 6d": {"electrons_per_atom": 2.5, "centre_eV": null, "lower_mark_eV": null, "upper_mark_eV": -4.1}, "Pa 5f": {"electrons_per_atom": 1.6, "centre_eV": -3.65, "lower_mark_eV": -4.1, "upper_mark_eV": -2.8}, "Cl 3p": {"electrons_per_atom": 5.4, "centre_eV": -3.63, "lower_mark_eV": -5.2, "upper_mark_eV": -2.0}}, "states_at_the_fermi_level_per_eV_per_atom": null, "mean_states_per_eV_per_atom_in_ranges_from_the_fermi_level": {"−1.5 to 0 eV": 0.15, "−0.3 to 0 eV": 0.078, "0 to 0.3 eV": 0.58, "0 to 1.5 eV": 0.59}, "shares_at_the_fermi_level_percent": {"Cu 3d": 54, "Cl 3p": 40, "Pa 5f": 3, "the rest": 4}, "states_at_the_fermi_level_per_eV_per_atom_of_its_element": null}, "structure": {"cell": {"a": 12.818, "b": 8.823, "c": 9.888, "beta": 112.83}, "sites": [["Rb", "4i", 0.4298, 0, 0.7585], ["Cu", "2a", 0, 0, 0], ["Cu", "4e", 0.25, 0.25, 0], ["Pa", "2c", 0, 0, 0.5], ["Cl", "4i", 0.1883, 0, 0.4704], ["Cl", "4i", 0.3106, 0, 0.998], ["Cl", "8j", 0.0743, 0.2058, 0.6971], ["Cl", "8j", 0.13, 0.1818, 0.1148]], "relaxed_in": "r²SCAN+U+rVV10 (U = 3 eV on Cu)", "starting_structure": "a calculated one from the Alexandria database"}, "ground_state": {"method": "r²SCAN+U+rVV10", "program": "our DFT code", "energy_above_hull_meV_per_atom": 59, "magnetic_order": "ferrimagnetic", "kind_of_order_is_decided_in_this_method": false}, "notes_on_the_results": {"notes": ["Part of Pa 6d lies far down, among the s bands, which pull its lower mark down to −16.2 eV, and can pull its centre too, which comes out at −6.96 eV, so neither is given as a value.", "No value is given for the states at the Fermi level, since the k-mesh may be too coarse for them.", "Within 1.5 eV of the Fermi level the density of states, per eV and atom and averaged over about 0.1 eV, is highest (1.80) at +0.55 eV. It stays above half of that from +0.48 to +0.68 eV. Within 1.5 eV of the Fermi level it is lowest (0.000) at the upper end of that range.", "The remaining notes are on the crystal's structure and ground state.", "The crystal's relaxation began in space group R-3m with 18 atoms in the primitive cell, and didn't keep that symmetry.", "The crystal's strongest bonds, judged by their lengths, formed layers before its relaxation, and now form a three-dimensional network.", "The electrons with a U may settle in several states, and this is the lowest that a search found in this cell.", "The crystal comes out as a metal with its U, which suits insulators: a U favours moments, and an order of charges or orbitals that would open a gap can be missed."]}, "run_times": {"this_property": ["Our DFT code, r²SCAN+U+rVV10 single point with density of states (18 atoms, 4×4×4 k-mesh, 800-point k-mesh for the density of states, spin-polarised): 5.6 min on 16 vCPUs (Intel Xeon)."]}}